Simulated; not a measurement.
{"formula": "Zn4OS3", "space_group": "P-43m", "property": "band gap", "method": {"name": "HSE06, without phonons or spin–orbit coupling, but for the values that name the coupling", "program": "dft", "known_error": "In our tests on 150 semiconductors to which it gave 1 to 4 eV, HSE06 missed the measured gap by 0.3 eV on average, and was up to about 1 eV too narrow in ionic ones."}, "values": {"band_gap_eV": 2.29, "gap_type": "direct", "valence_top_at": "Γ", "conduction_bottom_at": "Γ", "least_direct_gap_eV": 2.29, "band_gap_with_spin_orbit_eV": 2.27}, "structure": {"cell": {"a": 5.178}, "sites": [["Zn", "4e", 0.2276, 0.2276, 0.2276], ["O", "1a", 0, 0, 0], ["S", "3c", 0, 0.5, 0.5]], "relaxed_in": "r²SCAN", "starting_structure": "a calculated one from the Open Quantum Materials Database"}, "ground_state": {"method": "r²SCAN", "program": "dft", "energy_above_hull_meV_per_atom": 79, "band_gap_eV": 1.54, "magnetic_order": "none"}, "notes_on_the_results": {"notes": ["The gap with spin–orbit coupling is HSE06's, less the 0.02 eV that the coupling takes from the gap in r²SCAN on this structure."]}, "run_times": {"this_property": ["HSE06 single point with band energies (8 atoms, 5×5×5 k-mesh, bands at 3 k-points): 14 s on 16 vCPUs (AMD EPYC).", "r²SCAN+SOC single point with band energies (8 atoms, 5×5×5 k-mesh, with a search for the band edges over many further k-points): 11 s on 16 vCPUs (AMD EPYC).", "Together these used 6.7 vCPU-minutes.", "Of these, the runs added for a study of the band edges with spin–orbit coupling (methods run: r²SCAN+SOC) used 2.9 vCPU-minutes.", "A calculation may also rest on runs that weren't added for it."]}}